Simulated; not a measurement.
{"material": "amorphous SiO₂/largely crystalline HfO₂ with an oxide layer of 75% Ge and 25% Y", "family": "dipole layers between amorphous silica and largely crystalline hafnia", "design": {"dopant": "Ge", "codopant": "Y", "share": 25}, "added_cations_1e14_per_cm2": {"Ge": 5.44, "Y": 1.81}, "method": "Learned potentials made this structure. NEP89 quenched the two films, and PET-MAD relaxed them, and then, with every mass set to 25 u, melted the middle of the stack at 5000 K, held it at 3200 K for 4.5 ps, cooled it to 1400 K in 9 ps and then to 100 K, and relaxed it. r²SCAN at 500 eV (PAW, Γ point, dipole correction) then relaxed it for up to 12 steps, towards 0.12 eV/Å. Atoms tagged 0 stayed where the potentials put them, and those tagged 2 moved as one body. The undoped stacks' and crystalline oxides' values were calculated beforehand in the DFT code, with the same PAW files. A threshold shift is the vacuum step of a blank, which is the same stack with a layer of HfO₂, less this stack's.", "check_against_measurements": "This method missed its check: for six elements, differences between mean shifts were 0.32 V off, where 0.25 was allowed and predicting no change gives 0.44. That supports a large change's direction, and not its size. The other quantities are unchecked. No measured shift was compared for Ge. Measured with Y alone, in other stacks: −0.14 V for 0.1 nm of its oxide, and −0.22 V for 0.7 nm (Zheng et al., IEEE Transactions on Electron Devices, 2022).", "limits": "There is no silicon channel, gate metal or fixed charge, and the layer was put at the interface by hand. The potentials have no explicit long-range electrostatics. PET-MAD's energies favour large dipoles more than r²SCAN's do, so it probably exaggerates differences between layers. The slab's free faces can set its gap. The melt's height is fixed by an assumed volume for each oxide, which the added thickness mostly repeats.", "note": "This is one small glass. Its step scatters from glass to glass by 0.6 to 1.2 V, depending on the layer, so only the mean of many is a prediction. A state's shares are as the DFT code divides it among the atoms, and another division would give other shares.", "zero_of_the_shifts": "The blank only adds HfO₂ to HfO₂, which should shift nothing, yet its vacuum step lies 0.26 ± 0.05 V from that of the stack with no layer, for an unknown cause. So the zero of these shifts is unsure by about that much, and those from the blank were mostly more negative than the measured ones. This layer's mean shift is negative from the blank and positive from the stack with no layer, so the calculation doesn't show which way it moves a threshold.", "threshold_shift_of_all_cells_V": {"mean": -0.084, "standard_error": 0.071, "cells": 126, "mean_from_the_stack_with_no_layer": 0.177}, "r2SCAN": {"vacuum_step_hafnia_less_silica_eV": -1.991, "slab_gap_eV": 4.119, "highest_filled_state_shares": {"O": 0.94, "Si": 0.02, "Hf": 0.02, "Ge": 0.0, "Y": 0.01}, "lowest_empty_state_shares": {"O": 0.6, "Si": 0.01, "Hf": 0.16, "Ge": 0.22, "Y": 0.01}, "threshold_shift_V": 1.015, "largest_force_left_eV_per_angstrom": 0.09, "dopants": {"Ge": {"effective_coordination_number": 4.05, "oxygen_bond_angstrom": 1.762, "share_of_its_oxygens_on_Si": 0.3, "share_of_its_oxygens_on_Hf": 0.55}, "Y": {"effective_coordination_number": 5.6, "oxygen_bond_angstrom": 2.268, "share_of_its_oxygens_on_Si": 0.2, "share_of_its_oxygens_on_Hf": 0.8}}, "Si_O_Si_bridges": 44, "oxygens_on_one_Si": 8, "O_O_bonds": 0}, "structure_from_the_learned_potentials": {"cell_angstrom": [10.5, 10.5, 29.0], "elements": "O O O O O O Si O Si Si Si O O O O O Si Si Si O O O O O O Si Si Si O O O Si O O O O Si O O O O Si O O O O Si Si O O Si Si O O Si O O O O O Si Si Si Si O O O Si O O O Si O O Hf O O Hf O Hf O O O Hf O Hf O O O O Hf O Hf Hf Hf Hf O O O O O O Hf O O O Hf O Hf O O O O Hf O O Hf Hf O O O Hf O O Hf O Hf O O O Hf Hf O O O Hf Hf O O O O Hf O O Ge O Ge O Ge O O O O O Ge O Ge O O O Ge Y O O Y O O", "tags": "10111001101101000101001001100010000101111001000010001111001111100101010121112212222122111221211121121122211112112222121221122112211122122111222111111111111111111111111", "positions_angstrom": [[7.687, 2.606, 9.608], [5.072, 6.774, 6.342], [5.827, 5.801, 9.382], [8.083, 4.29, 11.504], [1.388, 8.238, 11.649], [7.881, 7.636, 6.005], [1.552, 8.604, 6.347], [8.251, 6.604, 10.066], [4.246, 5.579, 9.595], [4.148, 9.952, 6.18], [8.246, 0.098, 11.513], [6.26, 7.82, 11.016], [2.979, 3.093, 6.249], [2.94, 2.316, 12.226], [3.766, 5.393, 8.072], [9.77, 1.144, 8.436], [4.413, 2.364, 6.481], [5.879, 0.238, 13.414], [8.202, 1.289, 8.84], [4.003, 4.257, 10.497], [1.189, 4.68, 7.831], [5.832, 3.13, 6.173], [1.737, 0.16, 12.041], [2.469, 7.542, 7.212], [9.342, 5.638, 5.284], [1.997, 6.889, 11.019], [3.218, 0.781, 11.795], [9.357, 4.074, 5.73], [6.7, 7.83, 8.196], [0.802, 9.751, 7.211], [1.088, 6.586, 9.723], [0.252, 5.694, 8.692], [4.373, 0.968, 5.632], [9.897, 6.681, 7.691], [2.63, 5.498, 5.749], [9.651, 9.839, 11.862], [3.447, 0.871, 8.634], [8.373, 1.679, 11.901], [0.656, 9.835, 9.754], [5.924, 2.872, 11.609], [4.955, 7.514, 13.41], [7.42, 2.819, 6.452], [1.883, 1.278, 8.45], [1.408, 4.489, 17.104], [0.444, 3.66, 5.642], [4.423, 2.023, 8.069], [1.805, 4.212, 6.374], [0.62, 0.262, 8.45], [7.005, 10.073, 12.412], [3.784, 10.035, 7.772], [9.432, 7.019, 6.151], [6.34, 7.835, 6.619], [4.395, 0.146, 12.729], [9.878, 4.711, 9.63], [6.768, 7.079, 9.638], [3.506, 6.818, 10.394], [8.34, 2.939, 5.044], [7.462, 1.465, 7.386], [5.79, 5.474, 11.923], [3.675, 0.654, 10.237], [4.924, 4.134, 11.846], [9.006, 5.38, 10.811], [6.156, 6.945, 12.406], [3.541, 6.37, 6.797], [8.438, 3.956, 7.128], [7.918, 0.043, 9.888], [2.795, 9.296, 5.474], [7.495, 2.85, 11.196], [5.598, 9.187, 6.054], [8.961, 10.161, 18.292], [0.24, 7.899, 5.608], [0.689, 9.651, 11.347], [7.775, 3.074, 21.938], [6.71, 4.557, 16.185], [2.148, 6.476, 19.897], [7.425, 6.794, 13.379], [7.774, 10.075, 21.938], [3.936, 1.32, 22.435], [8.464, 3.997, 14.286], [1.27, 6.569, 23.53], [7.818, 1.322, 23.895], [10.302, 6.571, 22.136], [10.302, 3.071, 22.138], [7.746, 2.92, 19.808], [2.565, 4.82, 23.906], [1.271, 3.069, 23.53], [8.92, 1.306, 20.293], [1.635, 7.14, 15.719], [1.326, 8.327, 20.144], [7.818, 4.822, 23.893], [6.525, 3.069, 23.524], [3.912, 8.332, 20.249], [9.188, 4.82, 22.422], [2.456, 3.237, 19.852], [5.371, 4.746, 17.565], [7.726, 10.115, 19.894], [0.124, 1.32, 23.951], [3.608, 4.889, 20.199], [6.97, 7.543, 15.869], [5.378, 1.319, 23.956], [6.298, 1.632, 14.013], [8.981, 8.475, 20.259], [1.271, 10.069, 23.531], [0.124, 4.821, 23.952], [2.524, 6.573, 21.949], [6.006, 3.322, 18.819], [10.226, 4.507, 18.517], [1.081, 4.824, 20.077], [5.064, 1.367, 18.406], [10.301, 10.07, 22.139], [6.573, 9.187, 18.496], [3.404, 1.381, 20.231], [5.049, 10.07, 22.143], [6.525, 6.569, 23.524], [2.565, 1.323, 23.907], [5.378, 8.319, 23.955], [4.888, 8.162, 18.456], [9.188, 1.32, 22.423], [3.526, 2.885, 17.94], [2.523, 3.074, 21.947], [7.776, 6.574, 21.937], [10.302, 8.597, 18.788], [0.433, 6.626, 18.371], [2.566, 8.322, 23.904], [3.937, 8.32, 22.433], [8.854, 2.919, 18.025], [8.056, 5.684, 14.988], [5.378, 4.82, 23.955], [7.817, 8.321, 23.892], [8.896, 4.553, 20.106], [2.571, 9.988, 19.816], [10.161, 1.296, 17.702], [0.124, 8.319, 23.952], [5.049, 3.07, 22.143], [9.306, 5.491, 16.803], [6.525, 10.069, 23.525], [9.189, 8.32, 22.422], [5.754, 6.398, 18.44], [6.342, 1.112, 19.925], [6.295, 1.088, 16.972], [5.049, 6.569, 22.141], [3.936, 4.819, 22.434], [2.523, 10.076, 21.948], [3.917, 5.187, 16.216], [3.085, 6.649, 16.46], [5.958, 9.738, 14.764], [5.581, 8.03, 14.944], [3.068, 7.028, 18.175], [2.227, 3.02, 16.61], [3.207, 2.69, 15.197], [1.122, 1.702, 16.467], [4.32, 7.972, 16.229], [4.159, 4.288, 13.263], [0.754, 2.653, 18.948], [2.772, 3.33, 13.638], [10.097, 6.351, 14.572], [0.023, 6.73, 16.38], [9.739, 8.275, 16.768], [0.966, 10.322, 18.643], [3.942, 10.11, 18.313], [0.531, 5.539, 13.266], [7.727, 9.697, 16.491], [8.986, 0.921, 16.051], [1.991, 5.925, 12.342], [7.532, 2.489, 15.494], [9.908, 5.944, 12.012], [1.147, 4.004, 13.895]]}, "structure_after_r2SCAN": {"cell_angstrom": [10.5, 10.5, 29.0], "elements": "O O O O O O Si O Si Si Si O O O O O Si Si Si O O O O O O Si Si Si O O O Si O O O O Si O O O O Si O O O O Si Si O O Si Si O O Si O O O O O Si Si Si Si O O O Si O O O Si O O Hf O O Hf O Hf O O O Hf O Hf O O O O Hf O Hf Hf Hf Hf O O O O O O Hf O O O Hf O Hf O O O O Hf O O Hf Hf O O O Hf O O Hf O Hf O O O Hf Hf O O O Hf Hf O O O O Hf O O Ge O Ge O Ge O O O O O Ge O Ge O O O Ge Y O O Y O O", "tags": "10111001101101000101001001100010000101111001000010001111001111100101010121112212222122111221211121121122211112112222121221122112211122122111222111111111111111111111111", "positions_angstrom": [[7.691, 2.612, 9.6], [5.072, 6.774, 6.342], [5.828, 5.812, 9.386], [8.089, 4.306, 11.496], [1.372, 8.251, 11.643], [7.881, 7.636, 6.005], [1.552, 8.604, 6.347], [8.252, 6.619, 10.071], [4.243, 5.611, 9.588], [4.148, 9.952, 6.18], [8.256, 0.125, 11.521], [6.265, 7.854, 10.998], [2.979, 3.093, 6.249], [2.932, 2.348, 12.197], [3.766, 5.393, 8.072], [9.77, 1.144, 8.436], [4.413, 2.364, 6.481], [5.899, 0.295, 13.418], [8.202, 1.289, 8.84], [3.991, 4.302, 10.505], [1.189, 4.68, 7.831], [5.832, 3.13, 6.173], [1.764, 0.169, 12.048], [2.469, 7.542, 7.212], [9.342, 5.638, 5.284], [2.006, 6.922, 10.996], [3.233, 0.81, 11.79], [9.357, 4.074, 5.73], [6.7, 7.83, 8.196], [0.802, 9.751, 7.211], [1.092, 6.592, 9.713], [0.252, 5.694, 8.692], [4.373, 0.968, 5.632], [9.897, 6.681, 7.691], [2.63, 5.498, 5.749], [9.664, 9.879, 11.886], [3.447, 0.871, 8.634], [8.372, 1.708, 11.898], [0.654, 9.853, 9.766], [5.921, 2.904, 11.586], [4.986, 7.557, 13.391], [7.42, 2.819, 6.452], [1.883, 1.278, 8.45], [1.418, 4.499, 17.076], [0.444, 3.66, 5.642], [4.423, 2.023, 8.069], [1.805, 4.212, 6.374], [0.62, 0.262, 8.45], [7.015, 10.102, 12.421], [3.784, 10.035, 7.772], [9.432, 7.019, 6.151], [6.34, 7.835, 6.619], [4.418, 0.209, 12.734], [9.874, 4.715, 9.626], [6.77, 7.09, 9.636], [3.514, 6.869, 10.365], [8.34, 2.939, 5.044], [7.462, 1.465, 7.386], [5.807, 5.509, 11.918], [3.685, 0.654, 10.234], [4.934, 4.175, 11.833], [9.01, 5.393, 10.805], [6.18, 6.981, 12.388], [3.541, 6.37, 6.797], [8.438, 3.956, 7.128], [7.924, 0.054, 9.901], [2.795, 9.296, 5.474], [7.493, 2.872, 11.184], [5.598, 9.187, 6.054], [8.988, 10.201, 18.254], [0.24, 7.899, 5.608], [0.699, 9.679, 11.356], [7.777, 3.11, 21.884], [6.742, 4.606, 16.158], [2.163, 6.514, 19.845], [7.459, 6.833, 13.343], [7.776, 10.111, 21.885], [3.938, 1.356, 22.382], [8.504, 4.048, 14.264], [1.273, 6.605, 23.477], [7.82, 1.358, 23.842], [10.305, 6.607, 22.083], [10.304, 3.107, 22.085], [7.762, 2.957, 19.749], [2.567, 4.856, 23.853], [1.273, 3.105, 23.477], [8.942, 1.346, 20.236], [1.665, 7.185, 15.691], [1.351, 8.365, 20.099], [7.82, 4.858, 23.84], [6.527, 3.105, 23.471], [3.94, 8.369, 20.201], [9.19, 4.856, 22.369], [2.462, 3.277, 19.803], [5.38, 4.782, 17.51], [7.748, 10.156, 19.841], [0.127, 1.356, 23.898], [3.617, 4.923, 20.138], [6.996, 7.581, 15.835], [5.38, 1.355, 23.903], [6.338, 1.685, 14.009], [9.002, 8.522, 20.218], [1.273, 10.105, 23.478], [0.126, 4.857, 23.899], [2.526, 6.609, 21.896], [6.022, 3.359, 18.768], [10.235, 4.549, 18.469], [1.094, 4.865, 20.025], [5.097, 1.408, 18.362], [10.303, 10.106, 22.086], [6.61, 9.206, 18.453], [3.422, 1.418, 20.186], [5.051, 10.106, 22.09], [6.527, 6.605, 23.471], [2.568, 1.359, 23.854], [5.38, 8.355, 23.902], [4.923, 8.199, 18.413], [9.19, 1.356, 22.37], [3.549, 2.923, 17.895], [2.525, 3.11, 21.894], [7.778, 6.61, 21.884], [10.327, 8.637, 18.754], [0.462, 6.671, 18.325], [2.568, 8.358, 23.851], [3.939, 8.356, 22.38], [8.868, 2.963, 17.962], [8.082, 5.728, 14.962], [5.38, 4.856, 23.902], [7.819, 8.357, 23.839], [8.908, 4.586, 20.058], [2.601, 10.024, 19.761], [10.194, 1.326, 17.675], [0.126, 8.355, 23.899], [5.051, 3.106, 22.09], [9.331, 5.549, 16.772], [6.527, 10.105, 23.472], [9.191, 8.356, 22.369], [5.761, 6.425, 18.388], [6.364, 1.153, 19.886], [6.351, 1.127, 16.958], [5.052, 6.605, 22.088], [3.938, 4.855, 22.381], [2.525, 10.112, 21.895], [3.938, 5.238, 16.159], [3.122, 6.706, 16.417], [5.967, 9.793, 14.762], [5.607, 8.084, 14.918], [3.092, 7.074, 18.133], [2.25, 3.043, 16.568], [3.225, 2.717, 15.157], [1.171, 1.703, 16.454], [4.346, 8.031, 16.198], [4.174, 4.32, 13.252], [0.757, 2.691, 18.918], [2.783, 3.363, 13.604], [10.131, 6.402, 14.54], [0.051, 6.789, 16.342], [9.77, 8.331, 16.725], [0.993, 10.356, 18.607], [3.978, 10.146, 18.273], [0.555, 5.573, 13.238], [7.782, 9.726, 16.443], [9.031, 0.953, 16.018], [2.013, 5.952, 12.316], [7.599, 2.533, 15.478], [9.924, 5.956, 11.995], [1.169, 4.046, 13.878]]}, "run_times": ["melt and quench of 2 cells with the learned potential PET-MAD, 64 runs (167 atoms): 2,322 to 6,673 s each on 4 vCPUs (AMD EPYC, Intel Xeon).", "r²SCAN relaxation, 127 runs (167 atoms): 107 to 737 s each on 16 vCPUs (AMD EPYC, Intel Xeon).", "HSE06 single point, 4 runs (167 atoms): 471 to 529 s each on 16 vCPUs (AMD EPYC)."]}